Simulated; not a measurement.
{"subject": "A step of wet etching: the Si–N bond of Si(OH)₃–NHSi(NH₂)₃, attacked in water by F⁻, with 3 further water molecules", "context": "The cluster is a free molecule that stands for one site of silicon nitride, with no lattice to hold it. The etchant is met in ammonium fluoride and buffered HF. Clusters and etchants are crossed systematically, so this needn't be a workable etch, and one step's rate isn't a film's etch rate.", "cluster_smiles": "N[Si](N)(N)[NH:2][Si:1](O)(O)O", "etchant_smiles": "[F-:3]", "numbered_atoms": "1 is the centre, 2 leaves it, and 3 or an atom like it attacks. Protons on N, O, S and halogens are free to move, so the names are of the starting forms.", "total_charge": -1, "method": {"search": "A learned potential (OrbMol-v2), with a correction for the solvent that we fitted to DFT, searched at random for the complexes, intermediates and saddles, with protons passing directly or by way of the other molecules. It kept only paths on which the named etchant breaks the named bond, though a water may bind the centre too, and which leave the cluster's other bonds whole. So an attack by another of the molecules, on another bond or on a capping group may be faster. Most of that search ran on a quicker network that we taught to copy the potential, which then refined the lowest. All structures are closed shells, so no path by way of radicals, or of the solid's own electrons and holes, was searched.", "structures_and_vibrations": "B3LYP-D4 in PySCF, in a C-PCM continuum of water with SMD's radii (but at least 2 Å for metals), then converged the lowest candidates, followed each saddle downhill to both its ends by relaxations in short steps, and gave the vibrations, by differences of its forces. Its basis is def2-SVP on H to F, and def2-TZVP on heavier atoms without the main groups' f functions, with diffuse functions on N, chalcogens and halogens. Every structure, vibration and energy here is from DFT or beyond. ", "energies": "Final energies are single points by PySCF, in the def2-TZVPD basis with density fitting, in SMD's continuum of water at 25 °C, with SMD18's radii for Br and I and at least 2 Å for each metal. Elements past Kr have def2's scalar-relativistic core potentials, and there is no other relativity, no spin–orbit coupling and no counterpoise correction. The second continuum is C-PCM, with 1.2 times the van der Waals radii (1.32 Å for H, and at least 2.4 Å for metals) and no surface tensions. The values in a vacuum are on the same structures. There most ions with two or more negative charges don't bind their last electrons, which only the basis holds in. CCSD(T) is a composite estimate of its basis limit in a vacuum, with ωB97M-V's solvation energy added: Hartree–Fock in quadruple zeta, MP2's correlation extrapolated from triple and quadruple zeta (both by PySCF), and Psi4's DLPNO-CCSD(T) less its local MP2 in triple zeta, with its normal cut-offs, but for a tight one on pairs and looser ones on triples. The bases are jun-cc-pV(n+d)Z for H, B to F and Al to Cl, cc-pwCVnZ for the d block, and aug-cc-pwCVnZ less its highest diffuse shell for the heavier p block, with core potentials from Cu on. The d block's outer cores and the heavier p block's d shells are correlated, and other cores are frozen. On 14 small reactions of ours, the local approximation was 0.014 eV (0.6% of their mean size) from canonical CCSD(T) on average, and at most 0.04 eV (3%), and bound every complex a little too weakly.", "charges_and_bond_orders": "Charges, Wiberg's bond orders (both in intrinsic atomic orbitals) and frontier levels are ωB97M-V's in SMD. Atoms are numbered by their lines in that point's own structure, and angles are in degrees.", "free_energies": "A free energy adds to each method's energy the zero-point and thermal terms of a rigid rotor and harmonic oscillator, with Grimme's free-rotor entropy for soft modes, at 1 mol/L. Each state is the lowest arrangement that was found for it, with no symmetry number or entropy of conformers, so values are for one bond. Changes of conformer and of hydrogen bonds, the moves of protons away from an intermediate's centre or within the reactants' and products' complexes, and a metal's uptake of water are all taken to be fast.", "barriers_and_rates": "The barrier is the largest rise in free energy along the path, from the separate reactants, their complex, or any intermediate that is reached before that rise's top. B3LYP-D4, with estimated thermal terms, judges which minima off the path are so reached. But where such a minimum seemed deep enough to raise the barrier, and its way in lay within about 30 kJ/mol of that top, ωB97M-V at 25 °C settles it for all methods. Every method's barrier is along the path that is lowest by ωB97M-V, which needn't be its own lowest. Rates are Eyring's, with no tunnelling or recrossing. The continuum is that of pure water at 25 °C at every temperature, which is a rough stand-in for a hot or concentrated bath, and its own entropy is counted in the energy. Bringing molecules together costs a gas's entropy here, so a barrier from the separate reactants probably grows too fast with temperature, by roughly 15 kJ/mol in 100 K, and these rates give no reliable activation energy."}, "known_errors": "These calculations missed their check against measurements, in every method. On 31 measured rates of molecules in water, ωB97M-V's barriers are 13 kJ/mol (17%) off on average, which is over a hundredfold in rate. It orders 49 of 53 clearly different pairs of molecules' rates rightly, but its differences are about as far off as the measured ones are large. Against 19 etch rates of Si, Ge and their compounds, each taken as one site's barrier, it's 27 kJ/mol (30%) off, and orders only 16 of 21 clear pairs rightly, so it doesn't predict selectivities. Its 22 activation energies are 30 kJ/mol (51%) too low on average. No molecule tested an oxidation, fluoride's attack on Si, or any bond of Si or Ge but Si–O, and nothing tested HfO₂, ZrO₂, a low-k film or any III–V compound but AlN. For Si–N bonds, ωB97M-V's barriers are 38 kJ/mol (40%) too low on average against six etch rates of silicon nitride, and they wrongly make it faster than silica in dilute HF. In our own tests, three new searches in place of the one, with an earlier and less thorough way of following them up, moved 102 barriers by 4 kJ/mol (6%) on average, 13 of them by over 10, and by at most 26. Converging and vibrating the structures again in a triple-zeta basis on every atom moved 21 smaller cases' barriers by 1.2 kJ/mol (1.4%) on average, and by at most 4. The forces leave out the grid's response. Adding it, on a finer grid, moved 34 structures' free energies by 0.3 kJ/mol on average (0.4% of a typical barrier), and by at most 3.", "separate_reactants": {"about": "The zero of every level is the cluster alone at 1 mol/L, and the etchant together with its waters at 1 mol/L, each in the continuum.", "cluster": {"centre": "Si6", "centre's_charge": 1.9, "centre's_neighbours": [{"atoms": "Si6–N5", "group": "NH(Si), which leaves", "length_ang": 1.709, "bond_order": 0.78, "charge": -1.22, "hydrogen_bonds_accepted": 0}, {"atoms": "Si6–O7", "group": "OH", "length_ang": 1.647, "bond_order": 0.73, "charge": -0.92, "hydrogen_bonds_accepted": 0, "angle_from_the_leaving_atom": 115}, {"atoms": "Si6–O8", "group": "OH", "length_ang": 1.648, "bond_order": 0.73, "charge": -0.92, "hydrogen_bonds_accepted": 0, "angle_from_the_leaving_atom": 113}, {"atoms": "Si6–O9", "group": "OH", "length_ang": 1.64, "bond_order": 0.75, "charge": -0.95, "hydrogen_bonds_accepted": 0, "angle_from_the_leaving_atom": 107}], "highest_filled_eV": -9.417, "lowest_empty_eV": 0.609}, "etchant_with_its_waters": {"molecules": "F⁻ + 3 H₂O", "highest_filled_eV": -11.043, "imaginary_modes_counted_as_real_per_cm": ["44i"]}}, "mechanism": "associative: the centre takes a new group, and the bond breaks afterwards", "lowest_path_found": [{"point": "the reactants' complex", "molecules": "Si₂H₁₀N₄O₃ + F⁻ + 3 H₂O", "free_energy_at_25_C_kJ_per_mol": {"ωB97M-V": 17.0, "PBE0-D3(BJ)": 11.4, "r²SCAN-D4": 7.0, "LC-ωPBE-D3(BJ)": 20.0, "ωB97M-V in C-PCM": 15.4}, "energy_without_thermal_terms_by_ωB97M-V_kJ_per_mol": -60.6, "centre": "Si6", "centre's_charge": 1.89, "centre's_neighbours": [{"atoms": "Si6–N5", "group": "NH(Si), which leaves", "length_ang": 1.714, "bond_order": 0.76, "charge": -1.22, "hydrogen_bonds_accepted": 0}, {"atoms": "Si6–O7", "group": "OH", "length_ang": 1.65, "bond_order": 0.73, "charge": -0.92, "hydrogen_bonds_accepted": 0, "angle_from_the_leaving_atom": 115}, {"atoms": "Si6–O8", "group": "OH", "length_ang": 1.638, "bond_order": 0.76, "charge": -0.95, "hydrogen_bonds_accepted": 0, "angle_from_the_leaving_atom": 108}, {"atoms": "Si6–O9", "group": "OH", "length_ang": 1.639, "bond_order": 0.75, "charge": -0.95, "hydrogen_bonds_accepted": 0, "angle_from_the_leaving_atom": 111}]}, {"point": "saddle 1", "what": "Between the two ends of its descents, Si6–F10 forms.", "unstable_mode_per_cm": "164i", "that_mode_mostly_changes": ["Si6–F10"], "free_energy_at_25_C_kJ_per_mol": {"ωB97M-V": 46.7, "PBE0-D3(BJ)": 49.7, "r²SCAN-D4": 42.1, "LC-ωPBE-D3(BJ)": 55.1, "ωB97M-V in C-PCM": 48.4}, "energy_without_thermal_terms_by_ωB97M-V_kJ_per_mol": -44.0, "centre": "Si6", "centre's_charge": 1.86, "centre's_neighbours": [{"atoms": "Si6–N5", "group": "NH(Si), which leaves", "length_ang": 1.726, "bond_order": 0.75, "charge": -1.2, "hydrogen_bonds_accepted": 0}, {"atoms": "Si6–O7", "group": "OH", "length_ang": 1.681, "bond_order": 0.67, "charge": -0.97, "hydrogen_bonds_accepted": 0, "angle_from_the_leaving_atom": 101}, {"atoms": "Si6–O8", "group": "OH", "length_ang": 1.666, "bond_order": 0.72, "charge": -0.93, "hydrogen_bonds_accepted": 0, "angle_from_the_leaving_atom": 118}, {"atoms": "Si6–O9", "group": "OH", "length_ang": 1.68, "bond_order": 0.68, "charge": -0.9, "hydrogen_bonds_accepted": 1, "angle_from_the_leaving_atom": 120}, {"atoms": "Si6–F10", "group": "F", "length_ang": 2.182, "bond_order": 0.23, "charge": -0.72, "hydrogen_bonds_accepted": 1, "angle_from_the_leaving_atom": 82}]}, {"point": "intermediate 1", "what": "an adduct", "molecules": "Si₂H₁₀N₄O₃F⁻ + 3 H₂O", "free_energy_at_25_C_kJ_per_mol": {"ωB97M-V": 37.1, "PBE0-D3(BJ)": 41.3, "r²SCAN-D4": 33.2, "LC-ωPBE-D3(BJ)": 45.9, "ωB97M-V in C-PCM": 40.8}, "energy_without_thermal_terms_by_ωB97M-V_kJ_per_mol": -54.3, "centre": "Si6", "centre's_charge": 1.85, "centre's_neighbours": [{"atoms": "Si6–N5", "group": "NH(Si), which leaves", "length_ang": 1.747, "bond_order": 0.73, "charge": -1.2, "hydrogen_bonds_accepted": 0}, {"atoms": "Si6–O7", "group": "OH", "length_ang": 1.721, "bond_order": 0.61, "charge": -0.98, "hydrogen_bonds_accepted": 0, "angle_from_the_leaving_atom": 96}, {"atoms": "Si6–O8", "group": "OH", "length_ang": 1.687, "bond_order": 0.69, "charge": -0.93, "hydrogen_bonds_accepted": 0, "angle_from_the_leaving_atom": 120}, {"atoms": "Si6–O9", "group": "OH", "length_ang": 1.705, "bond_order": 0.65, "charge": -0.9, "hydrogen_bonds_accepted": 1, "angle_from_the_leaving_atom": 123}, {"atoms": "Si6–F10", "group": "F", "length_ang": 1.858, "bond_order": 0.39, "charge": -0.67, "hydrogen_bonds_accepted": 1, "angle_from_the_leaving_atom": 86}]}, {"point": "saddle 2", "what": "Between the two ends of its descents, H22 moves from O8 to O13 and H23 moves from O13 to N5.", "unstable_mode_per_cm": "1016i", "that_mode_mostly_changes": ["O13–H23", "N5–H23"], "free_energy_at_25_C_kJ_per_mol": {"ωB97M-V": 72.2, "PBE0-D3(BJ)": 70.6, "r²SCAN-D4": 59.9, "LC-ωPBE-D3(BJ)": 75.2, "ωB97M-V in C-PCM": 70.1}, "energy_without_thermal_terms_by_ωB97M-V_kJ_per_mol": 8.1, "centre": "Si6", "centre's_charge": 1.87, "centre's_neighbours": [{"atoms": "Si6–N5", "group": "NH₂(Si), which leaves", "length_ang": 1.904, "bond_order": 0.51, "charge": -1.07, "hydrogen_bonds_accepted": 0}, {"atoms": "Si6–O7", "group": "OH", "length_ang": 1.695, "bond_order": 0.67, "charge": -0.9, "hydrogen_bonds_accepted": 1, "angle_from_the_leaving_atom": 89}, {"atoms": "Si6–O8", "group": "OH", "length_ang": 1.673, "bond_order": 0.7, "charge": -0.91, "hydrogen_bonds_accepted": 1, "angle_from_the_leaving_atom": 93}, {"atoms": "Si6–O9", "group": "OH", "length_ang": 1.681, "bond_order": 0.68, "charge": -0.91, "hydrogen_bonds_accepted": 0, "angle_from_the_leaving_atom": 90}, {"atoms": "Si6–F10", "group": "F", "length_ang": 1.744, "bond_order": 0.48, "charge": -0.66, "hydrogen_bonds_accepted": 0, "angle_from_the_leaving_atom": 177}], "other_changing_bonds": [{"atoms": "N5–H23", "length_ang": 1.25, "bond_order": 0.47}, {"atoms": "O13–H23", "length_ang": 1.273, "bond_order": 0.38}]}, {"point": "intermediate 2", "what": "an adduct", "molecules": "Si₂H₁₀N₄O₃F⁻ + 3 H₂O", "free_energy_at_25_C_kJ_per_mol": {"ωB97M-V": 44.9, "PBE0-D3(BJ)": 50.9, "r²SCAN-D4": 39.3, "LC-ωPBE-D3(BJ)": 52.2, "ωB97M-V in C-PCM": 45.7}, "energy_without_thermal_terms_by_ωB97M-V_kJ_per_mol": -29.0, "centre": "Si6", "centre's_charge": 1.85, "centre's_neighbours": [{"atoms": "Si6–N5", "group": "NH₂(Si), which leaves", "length_ang": 2.069, "bond_order": 0.35, "charge": -0.95, "hydrogen_bonds_accepted": 0}, {"atoms": "Si6–O7", "group": "OH", "length_ang": 1.688, "bond_order": 0.68, "charge": -0.93, "hydrogen_bonds_accepted": 0, "angle_from_the_leaving_atom": 83}, {"atoms": "Si6–O8", "group": "OH", "length_ang": 1.684, "bond_order": 0.68, "charge": -0.92, "hydrogen_bonds_accepted": 0, "angle_from_the_leaving_atom": 85}, {"atoms": "Si6–O9", "group": "O", "length_ang": 1.608, "bond_order": 0.87, "charge": -1.05, "hydrogen_bonds_accepted": 3, "angle_from_the_leaving_atom": 92}, {"atoms": "Si6–F10", "group": "F", "length_ang": 1.742, "bond_order": 0.48, "charge": -0.66, "hydrogen_bonds_accepted": 0, "angle_from_the_leaving_atom": 171}]}, {"point": "saddle 3", "what": "Between the two ends of its descents, Si6–N5 breaks.", "unstable_mode_per_cm": "161i", "that_mode_mostly_changes": ["N5–Si6"], "free_energy_at_25_C_kJ_per_mol": {"ωB97M-V": 53.2, "PBE0-D3(BJ)": 58.7, "r²SCAN-D4": 48.1, "LC-ωPBE-D3(BJ)": 64.1, "ωB97M-V in C-PCM": 54.1}, "energy_without_thermal_terms_by_ωB97M-V_kJ_per_mol": -27.7, "centre": "Si6", "centre's_charge": 1.87, "centre's_neighbours": [{"atoms": "Si6–N5", "group": "NH₂(Si), which leaves", "length_ang": 2.334, "bond_order": 0.22, "charge": -0.98, "hydrogen_bonds_accepted": 0}, {"atoms": "Si6–O7", "group": "OH", "length_ang": 1.677, "bond_order": 0.69, "charge": -0.92, "hydrogen_bonds_accepted": 1, "angle_from_the_leaving_atom": 80}, {"atoms": "Si6–O8", "group": "OH", "length_ang": 1.677, "bond_order": 0.69, "charge": -0.93, "hydrogen_bonds_accepted": 0, "angle_from_the_leaving_atom": 79}, {"atoms": "Si6–O9", "group": "O", "length_ang": 1.59, "bond_order": 0.94, "charge": -1.09, "hydrogen_bonds_accepted": 2, "angle_from_the_leaving_atom": 90}, {"atoms": "Si6–F10", "group": "F", "length_ang": 1.706, "bond_order": 0.51, "charge": -0.65, "hydrogen_bonds_accepted": 0, "angle_from_the_leaving_atom": 168}]}, {"point": "the products' complex", "molecules": "SiH₈N₄ + SiH₂O₃F⁻ + 3 H₂O", "free_energy_at_25_C_kJ_per_mol": {"ωB97M-V": 2.3, "PBE0-D3(BJ)": -0.3, "r²SCAN-D4": -9.1, "LC-ωPBE-D3(BJ)": 10.7, "ωB97M-V in C-PCM": 4.5}, "energy_without_thermal_terms_by_ωB97M-V_kJ_per_mol": -72.0, "centre": "Si6", "centre's_charge": 1.92, "centre's_neighbours": [{"atoms": "Si6–N5", "group": "NH₂(Si), which leaves", "length_ang": 3.728, "bond_order": 0, "charge": -1.02, "hydrogen_bonds_accepted": 1}, {"atoms": "Si6–O7", "group": "O", "length_ang": 1.575, "bond_order": 0.99, "charge": -1.09, "hydrogen_bonds_accepted": 3}, {"atoms": "Si6–O8", "group": "OH", "length_ang": 1.666, "bond_order": 0.68, "charge": -0.91, "hydrogen_bonds_accepted": 1}, {"atoms": "Si6–O9", "group": "OH", "length_ang": 1.631, "bond_order": 0.76, "charge": -0.96, "hydrogen_bonds_accepted": 0}, {"atoms": "Si6–F10", "group": "F", "length_ang": 1.633, "bond_order": 0.58, "charge": -0.61, "hydrogen_bonds_accepted": 0}]}], "barrier": {"at_25_C_kJ_per_mol": {"ωB97M-V": 72.2, "PBE0-D3(BJ)": 70.6, "r²SCAN-D4": 59.9, "LC-ωPBE-D3(BJ)": 75.2, "ωB97M-V in C-PCM": 70.1}, "range_over_the_methods_kJ_per_mol": 15.3, "that_range_as_percent_of_ωB97M-V's_barrier": 21, "by_ωB97M-V_it_runs": "from the separate reactants to saddle 2", "its_parts_by_ωB97M-V_kJ_per_mol": {"energy_in_a_vacuum": -73.9, "the_continuum": 82.0, "zero_point_energy": 5.1, "thermal_enthalpy": -4.4, "minus_T_times_entropy": 63.4}, "the_same_rise_by_the_structures'_B3LYP-D4_kJ_per_mol": 84.1}, "rates": [{"celsius": 25, "barrier_by_ωB97M-V_kJ_per_mol": 72.2, "log10_of_the_rate_per_second_with_1_mol_per_L_of_etchant": {"ωB97M-V": 0.1, "PBE0-D3(BJ)": 0.4, "r²SCAN-D4": 2.3, "LC-ωPBE-D3(BJ)": -0.4, "ωB97M-V in C-PCM": 0.5}, "log10_of_the_dilute_rate_constant_from_the_separate_reactants_by_ωB97M-V_L_per_mol_s": 0.1}, {"celsius": 80, "barrier_by_ωB97M-V_kJ_per_mol": 83.6, "log10_of_the_rate_per_second_with_1_mol_per_L_of_etchant": {"ωB97M-V": 0.5, "PBE0-D3(BJ)": 0.7, "r²SCAN-D4": 2.3, "LC-ωPBE-D3(BJ)": 0.1, "ωB97M-V in C-PCM": 0.8}}], "another_path": {"mechanism": "associative: the centre takes a new group, and the bond breaks afterwards", "points": ["the reactants' complex", "saddle 1", "intermediate 1", {"point": "saddle 4", "what": "Between the two ends of its descents, H23 moves from O13 to N5.", "unstable_mode_per_cm": "1041i", "that_mode_mostly_changes": ["O13–H23", "N5–H23"], "free_energy_at_25_C_kJ_per_mol": {"ωB97M-V": 73.2, "PBE0-D3(BJ)": 66.8, "r²SCAN-D4": 56.9, "LC-ωPBE-D3(BJ)": 74.9, "ωB97M-V in C-PCM": 75.2}, "energy_without_thermal_terms_by_ωB97M-V_kJ_per_mol": -4.0, "centre": "Si6", "centre's_charge": 1.87, "centre's_neighbours": [{"atoms": "Si6–N5", "group": "NH₂(Si), which leaves", "length_ang": 1.937, "bond_order": 0.48, "charge": -1.07, "hydrogen_bonds_accepted": 0}, {"atoms": "Si6–O7", "group": "OH", "length_ang": 1.682, "bond_order": 0.68, "charge": -0.92, "hydrogen_bonds_accepted": 1, "angle_from_the_leaving_atom": 92}, {"atoms": "Si6–O8", "group": "OH", "length_ang": 1.687, "bond_order": 0.69, "charge": -0.93, "hydrogen_bonds_accepted": 0, "angle_from_the_leaving_atom": 86}, {"atoms": "Si6–O9", "group": "OH", "length_ang": 1.678, "bond_order": 0.7, "charge": -0.94, "hydrogen_bonds_accepted": 0, "angle_from_the_leaving_atom": 94}, {"atoms": "Si6–F10", "group": "F", "length_ang": 1.728, "bond_order": 0.48, "charge": -0.66, "hydrogen_bonds_accepted": 0, "angle_from_the_leaving_atom": 175}], "other_changing_bonds": [{"atoms": "N5–H23", "length_ang": 1.264, "bond_order": 0.46}, {"atoms": "O13–H23", "length_ang": 1.27, "bond_order": 0.39}]}, {"point": "intermediate 3", "what": "an adduct", "molecules": "Si₂H₁₁N₄O₃F + OH⁻ + 2 H₂O", "free_energy_at_25_C_kJ_per_mol": {"ωB97M-V": 55.6, "PBE0-D3(BJ)": 56.8, "r²SCAN-D4": 46.5, "LC-ωPBE-D3(BJ)": 61.6, "ωB97M-V in C-PCM": 56.1}, "energy_without_thermal_terms_by_ωB97M-V_kJ_per_mol": -27.5, "centre": "Si6", "centre's_charge": 1.89, "centre's_neighbours": [{"atoms": "Si6–N5", "group": "NH₂(Si), which leaves", "length_ang": 2.012, "bond_order": 0.4, "charge": -0.96, "hydrogen_bonds_accepted": 0}, {"atoms": "Si6–O7", "group": "OH", "length_ang": 1.679, "bond_order": 0.69, "charge": -0.93, "hydrogen_bonds_accepted": 0, "angle_from_the_leaving_atom": 86}, {"atoms": "Si6–O8", "group": "OH", "length_ang": 1.675, "bond_order": 0.68, "charge": -0.91, "hydrogen_bonds_accepted": 0, "angle_from_the_leaving_atom": 87}, {"atoms": "Si6–O9", "group": "OH", "length_ang": 1.647, "bond_order": 0.76, "charge": -0.97, "hydrogen_bonds_accepted": 0, "angle_from_the_leaving_atom": 91}, {"atoms": "Si6–F10", "group": "F", "length_ang": 1.719, "bond_order": 0.5, "charge": -0.66, "hydrogen_bonds_accepted": 0, "angle_from_the_leaving_atom": 176}]}, {"point": "saddle 5", "what": "Between the two ends of its descents, H25 moves from O9 to O13.", "unstable_mode_per_cm": "754i", "that_mode_mostly_changes": ["O13–H25", "O9–H25"], "free_energy_at_25_C_kJ_per_mol": {"ωB97M-V": 55.9, "PBE0-D3(BJ)": 56.4, "r²SCAN-D4": 43.9, "LC-ωPBE-D3(BJ)": 62.2, "ωB97M-V in C-PCM": 56.0}, "energy_without_thermal_terms_by_ωB97M-V_kJ_per_mol": -18.4, "centre": "Si6", "centre's_charge": 1.87, "centre's_neighbours": [{"atoms": "Si6–N5", "group": "NH₂(Si), which leaves", "length_ang": 2.062, "bond_order": 0.36, "charge": -0.95, "hydrogen_bonds_accepted": 0}, {"atoms": "Si6–O7", "group": "OH", "length_ang": 1.691, "bond_order": 0.66, "charge": -0.9, "hydrogen_bonds_accepted": 1, "angle_from_the_leaving_atom": 84}, {"atoms": "Si6–O8", "group": "OH", "length_ang": 1.677, "bond_order": 0.69, "charge": -0.91, "hydrogen_bonds_accepted": 0, "angle_from_the_leaving_atom": 85}, {"atoms": "Si6–O9", "group": "OH", "length_ang": 1.617, "bond_order": 0.84, "charge": -1.04, "hydrogen_bonds_accepted": 0, "angle_from_the_leaving_atom": 92}, {"atoms": "Si6–F10", "group": "F", "length_ang": 1.729, "bond_order": 0.49, "charge": -0.66, "hydrogen_bonds_accepted": 0, "angle_from_the_leaving_atom": 172}], "other_changing_bonds": [{"atoms": "O9–H25", "length_ang": 1.176, "bond_order": 0.46}, {"atoms": "O13–H25", "length_ang": 1.252, "bond_order": 0.4}]}, "intermediate 2", "saddle 3", "the products' complex"], "barrier_at_25_C_kJ_per_mol": {"ωB97M-V": 73.2, "PBE0-D3(BJ)": 66.8, "r²SCAN-D4": 56.9, "LC-ωPBE-D3(BJ)": 74.9, "ωB97M-V in C-PCM": 75.2}}, "net_reaction": {"about": "That bond's reaction with the neutral reagent, between separate molecules in the continuum with no explicit water, each at 1 mol/L but for water, which is pure. Against eight measured equilibria, ωB97M-V's net reactions are 28 kJ/mol (109%) too favourable for the four in which HF replaces a borate's OH, and 6 (47%) off on average for the rest. Against the NBS tables (Wagman et al., J. Phys. Chem. Ref. Data 11, Suppl. 2, 1982), ωB97M-V in SMD hydrates a lone HF 14 kJ/mol (43%) too weakly, and a water 4 kJ/mol (16%) too strongly, which by itself makes the side with HF too high.", "smiles": "F + N[Si](N)(N)N[Si](O)(O)O >> N[Si](N)(N)N + O[Si](O)(O)F", "free_energy_at_25_C_kJ_per_mol": {"ωB97M-V": -66.8, "PBE0-D3(BJ)": -58.0, "r²SCAN-D4": -67.9, "LC-ωPBE-D3(BJ)": -59.3, "CCSD(T)": -67.8, "ωB97M-V in C-PCM": -70.7}, "energy_without_thermal_terms_by_ωB97M-V_kJ_per_mol": -49.2}, "other_saddles_or_held_points": {"about": "These are the structures' own B3LYP-D4 energies, with no thermal terms, above the reactants' complex. None is on the paths above.", "list": [{"between": ["the products' complex", "intermediate 3"], "is_a_saddle": true, "energy_kJ_per_mol": 57.6, "changing_bonds_ang": ["N–Si 2.35", "O–H 1.03", "O–H 1.55"]}, {"between": ["the reactants' complex", "intermediate 2"], "is_a_saddle": true, "energy_kJ_per_mol": 84.5, "changing_bonds_ang": ["Si–F 2.32"]}]}, "starts_in_the_search": 9399, "series": ["Si(OH)₃ bound to N, in which what changes is the group that leaves", "Si(OH)₃–NHSi(NH₂)₃ with each etchant"], "structures_ang": {"the separate cluster": ["N 1.763 0.544 -0.023", "Si 0.599 -0.499 -0.801", "N 1.104 -2.065 -0.318", "N 0.440 -0.569 -2.503", "N -0.921 0.136 -0.244", "Si -1.335 0.807 1.272", "O -2.406 -0.082 2.153", "O -2.198 2.204 1.144", "O 0.063 1.005 2.107", "H 2.720 0.196 0.034", "H 1.791 1.512 -0.347", "H 1.429 -2.224 0.634", "H 0.610 -2.883 -0.667", "H 1.165 -1.007 -3.067", "H -0.014 0.184 -3.014", "H -1.711 -0.051 -0.864", "H -2.151 -0.990 2.373", "H -1.815 2.913 0.607", "H 0.865 0.871 1.525"], "the reactants' complex": ["N 2.410 1.112 1.525", "Si 1.096 1.244 0.436", "N 1.110 2.255 -0.973", "N -0.205 1.880 1.394", "N 0.894 -0.336 -0.233", "Si 0.869 -1.895 0.480", "O 2.317 -2.393 1.096", "O 0.443 -2.980 -0.670", "O -0.097 -1.926 1.804", "F -2.713 -0.292 -1.041", "O -1.550 1.824 -2.137", "O -1.734 -2.382 -2.100", "O -2.133 -0.209 1.490", "H 3.232 0.566 1.279", "H 2.651 1.876 2.153", "H 1.153 3.264 -0.826", "H 1.746 2.004 -1.730", "H -0.028 2.059 2.381", "H -0.765 2.636 1.003", "H 0.605 -0.333 -1.211", "H 3.054 -2.474 0.473", "H -0.376 -2.785 -1.207", "H -0.910 -1.350 1.735", "H -0.659 1.947 -1.737", "H -1.943 1.026 -1.699", "H -2.150 -1.561 -1.683", "H -2.409 -3.073 -2.036", "H -2.396 -0.270 0.529", "H -1.511 0.564 1.505"], "saddle 1": ["N -1.345 -2.510 0.339", "Si -1.176 -0.804 0.585", "N -2.551 0.241 0.718", "N -0.345 -0.654 2.103", "N -0.343 -0.225 -0.799", "Si 1.063 -0.800 -1.620", "O 1.134 -2.390 -1.077", "O 0.963 -1.079 -3.259", "O 2.592 -0.357 -1.084", "F 1.130 1.264 -2.324", "O 1.159 2.746 -0.120", "O -1.452 2.928 0.900", "O 2.137 0.648 1.549", "H -1.887 -2.820 -0.468", "H -1.579 -3.093 1.143", "H -3.134 0.347 -0.113", "H -3.155 0.118 1.530", "H -0.739 -0.014 2.792", "H -0.048 -1.509 2.573", "H -0.555 0.743 -1.030", "H 0.343 -2.674 -0.567", "H 0.970 -0.238 -3.742", "H 2.824 0.518 -1.434", "H 1.523 2.097 0.522", "H 1.143 2.245 -0.976", "H -0.549 2.851 0.513", "H -1.828 2.017 0.853", "H 1.281 0.197 1.770", "H 2.424 0.207 0.722"], "intermediate 1": ["N -1.424 -2.488 0.267", "Si -1.184 -0.800 0.563", "N -2.536 0.268 0.783", "N -0.317 -0.719 2.068", "N -0.374 -0.186 -0.816", "Si 1.092 -0.669 -1.635", "O 1.199 -2.236 -0.930", "O 1.023 -1.245 -3.219", "O 2.643 -0.293 -1.035", "F 1.114 1.043 -2.355", "O 1.148 2.775 -0.146", "O -1.448 2.938 0.976", "O 2.097 0.714 1.538", "H -1.951 -2.759 -0.564", "H -1.681 -3.093 1.046", "H -3.151 0.398 -0.022", "H -3.115 0.113 1.609", "H -0.728 -0.159 2.815", "H 0.035 -1.591 2.462", "H -0.667 0.759 -1.055", "H 0.353 -2.580 -0.582", "H 0.995 -0.528 -3.868", "H 2.970 0.547 -1.389", "H 1.500 2.130 0.510", "H 1.115 2.261 -0.980", "H -0.562 2.876 0.553", "H -1.816 2.022 0.930", "H 1.257 0.229 1.755", "H 2.412 0.271 0.720"], "saddle 2": ["N 1.311 2.282 -0.176", "Si 1.705 0.619 -0.333", "N 2.840 0.526 -1.613", "N 2.479 -0.250 0.958", "N 0.169 -0.187 -0.668", "Si -1.184 -0.533 0.626", "O -0.826 -2.185 0.505", "O -2.402 0.101 -0.330", "O -0.389 0.473 1.712", "F -2.377 -0.905 1.842", "O 1.871 -2.996 0.492", "O -4.920 0.713 0.460", "O -1.125 1.001 -2.467", "H 0.536 2.535 0.433", "H 2.069 2.954 -0.079", "H 2.661 1.017 -2.486", "H 3.348 -0.339 -1.785", "H 3.460 -0.023 1.126", "H 1.980 -0.229 1.847", "H 0.384 -1.083 -1.117", "H -1.385 -2.731 1.078", "H -2.091 0.514 -1.186", "H -0.385 0.446 -1.593", "H 2.223 -2.082 0.640", "H -0.841 0.556 2.564", "H 0.903 -2.840 0.482", "H -5.082 0.227 1.281", "H -3.994 0.469 0.201", "H -0.939 1.950 -2.414"], "intermediate 2": ["N 1.829 0.900 0.448", "Si 0.460 1.785 0.997", "N 0.810 3.408 0.604", "N -0.078 1.803 2.620", "N -0.920 1.053 0.112", "Si -1.368 -0.967 0.094", "O -2.920 -0.420 -0.281", "O -0.880 -0.940 1.706", "O -0.303 -1.262 -1.074", "F -1.951 -2.599 0.264", "O 1.189 0.474 -2.388", "O 1.933 -2.358 -0.193", "O -0.806 -3.090 -2.880", "H 2.743 1.238 0.746", "H 1.815 -0.119 0.484", "H 1.281 3.647 -0.265", "H 0.210 4.166 0.921", "H -0.453 0.936 2.999", "H 0.461 2.311 3.318", "H -1.778 1.513 0.431", "H -3.551 -1.149 -0.364", "H -1.002 -1.796 2.141", "H 1.078 -1.959 -0.543", "H 1.632 0.830 -1.589", "H -1.092 -3.885 -2.408", "H 0.571 -0.196 -1.965", "H 2.579 -2.208 -0.898", "H -0.638 -2.407 -2.153", "H -0.850 1.290 -0.882"], "saddle 3": ["N -1.164 -1.112 -1.035", "Si -0.870 0.556 -1.365", "N -1.200 0.739 -3.034", "N -1.779 1.746 -0.519", "N 0.772 0.766 -0.765", "Si 1.141 0.694 1.539", "O 0.534 2.251 1.397", "O 2.699 0.462 0.966", "O 0.157 -0.548 1.660", "F 1.632 0.902 3.159", "O 1.135 -2.723 -1.553", "O -2.407 0.160 1.934", "O 1.236 -2.887 1.243", "H -2.048 -1.505 -1.354", "H -1.008 -1.348 -0.052", "H -1.229 1.663 -3.460", "H -0.896 0.036 -3.704", "H -2.550 2.229 -0.974", "H -1.279 2.350 0.132", "H 1.400 0.035 -1.104", "H 0.541 2.730 2.239", "H 3.357 0.453 1.678", "H 1.193 1.659 -1.030", "H 0.314 -2.171 -1.545", "H 1.299 -2.852 -0.591", "H -1.454 -0.146 1.904", "H -2.459 0.711 1.126", "H 0.834 -1.973 1.426", "H 2.100 -2.876 1.680"], "the products' complex": ["N -0.855 -2.367 2.413", "Si 0.040 -1.502 1.235", "N 0.962 -2.627 0.298", "N 1.238 -0.326 1.719", "N -1.142 -0.565 0.398", "Si 1.062 1.897 -1.328", "O 0.047 0.903 -2.009", "O 0.321 3.135 -0.495", "O 2.165 1.264 -0.307", "F 1.995 2.647 -2.439", "O 0.807 -1.647 -2.449", "O -1.336 2.003 1.643", "O -2.518 1.543 -2.177", "H -0.398 -3.086 2.970", "H -1.578 -1.898 2.956", "H 0.630 -3.588 0.236", "H 1.977 -2.624 0.401", "H 0.884 0.418 2.324", "H 2.079 -0.708 2.156", "H -0.834 -0.107 -0.468", "H -1.544 1.312 -2.138", "H -0.406 3.584 -0.954", "H -2.046 -1.008 0.239", "H 0.859 -2.014 -1.536", "H 1.831 0.647 0.416", "H 0.536 -0.700 -2.311", "H -1.353 1.082 1.279", "H -0.763 2.479 1.011", "H -2.664 1.852 -3.083"], "saddle 4": ["N 0.275 0.877 1.770", "Si -1.089 0.651 0.741", "N -2.313 -0.405 1.343", "N -1.708 2.214 0.359", "N -0.408 -0.135 -0.672", "Si 0.752 0.832 -1.884", "O 1.826 1.208 -0.645", "O 0.835 -0.603 -2.768", "O -0.415 1.975 -2.268", "F 1.839 1.563 -3.011", "O 3.331 -1.160 -0.013", "O -0.719 -2.698 2.226", "O 0.851 -2.196 0.092", "H 0.721 0.052 2.173", "H 0.247 1.624 2.463", "H -2.888 -0.067 2.116", "H -2.915 -0.870 0.662", "H -1.158 3.050 0.555", "H -2.698 2.402 0.505", "H -1.157 -0.530 -1.249", "H 1.452 1.126 0.263", "H 1.395 -0.518 -3.552", "H 0.225 -1.166 -0.306", "H 2.447 -1.623 0.045", "H -1.095 2.085 -1.572", "H 3.063 -0.261 -0.283", "H -0.089 -2.607 1.458", "H -1.349 -1.962 2.055", "H 0.743 -2.858 -0.606"], "intermediate 3": ["N 1.592 1.004 0.777", "Si -0.120 1.123 0.948", "N -0.560 2.516 0.040", "N -0.927 1.208 2.451", "N -0.769 -0.374 0.200", "Si -0.117 -2.207 0.711", "O -1.736 -2.650 0.698", "O 0.517 -1.489 2.085", "O 0.776 -2.316 -0.669", "F 0.380 -3.767 1.234", "O -1.341 1.599 -2.663", "O 2.282 0.773 -2.038", "O 0.104 -0.659 -2.554", "H 2.125 1.838 1.027", "H 2.023 0.189 1.212", "H 0.178 3.112 -0.332", "H -1.348 3.083 0.350", "H -0.878 0.415 3.087", "H -0.938 2.088 2.962", "H -1.782 -0.385 0.355", "H -1.876 -3.583 0.914", "H 0.958 -2.110 2.683", "H 1.505 0.219 -2.344", "H -0.814 0.746 -2.685", "H 0.552 -1.681 -1.433", "H -1.153 1.954 -1.767", "H 2.102 0.874 -1.075", "H -0.076 -1.185 -3.346", "H -0.660 -0.335 -0.830"], "saddle 5": ["N 1.679 1.239 0.511", "Si 0.074 1.516 1.066", "N -0.380 3.036 0.444", "N -0.367 1.548 2.715", "N -0.806 0.095 0.405", "Si -0.157 -1.838 0.709", "O -1.706 -2.245 0.167", "O 0.047 -1.369 2.307", "O 1.046 -1.654 -0.356", "F 0.181 -3.487 1.105", "O -2.026 -1.339 -2.534", "O 1.586 1.632 -2.356", "O 0.626 -0.865 -2.614", "H 2.430 1.817 0.886", "H 1.973 0.263 0.440", "H -0.086 3.334 -0.483", "H -1.244 3.491 0.728", "H -0.282 0.686 3.249", "H -0.152 2.366 3.280", "H -1.775 0.129 0.738", "H -1.865 -3.200 0.189", "H 0.335 -2.097 2.876", "H 1.243 0.716 -2.548", "H -1.052 -1.156 -2.649", "H 0.850 -1.270 -1.450", "H -2.071 -1.689 -1.621", "H 1.676 1.614 -1.375", "H 1.104 -1.453 -3.216", "H -0.882 0.181 -0.614"]}, "run_times": ["search by a learned potential (OrbMol-v2) plus a model of solvation (29 atoms): 907 s on 32 vCPUs (AMD EPYC).", "convergence of saddles, with the descents to their ends, by B3LYP-D4 in C-PCM water, in PySCF, 8 runs (29 atoms): 618 to 1,052 s each on 8 vCPUs (AMD EPYC, Intel Xeon).", "relaxation of the lowest candidates by B3LYP-D4 in C-PCM water, in PySCF, 7 runs (19 to 29 atoms): 58 to 601 s each on 8 vCPUs (AMD EPYC, Intel Xeon).", "vibrations by B3LYP-D4 in C-PCM water, in PySCF, 10 runs (29 atoms): 498 to 1,121 s each on 32 vCPUs (AMD EPYC, Intel Xeon).", "def2-TZVPD single points in PySCF, in four functionals in SMD water, and in ωB97M-V also in C-PCM and a vacuum, 13 runs (29 atoms): 652 to 780 s each on 8 vCPUs (AMD EPYC, Intel Xeon).", "search by a learned potential (OrbMol-v2) plus a model of solvation, 3 runs (10 to 19 atoms): 160 to 174 s each on 16 vCPUs (AMD EPYC, Intel Xeon).", "vibrations by B3LYP-D4 in C-PCM water, in PySCF (19 atoms): 311 s on 16 vCPUs (AMD EPYC).", "relaxation of the lowest candidates by B3LYP-D4 in C-PCM water, in PySCF, 4 runs (2 to 13 atoms): 12 to 149 s each on 4 vCPUs (AMD EPYC, Intel Xeon).", "vibrations by B3LYP-D4 in C-PCM water, in PySCF, 4 runs (2 to 13 atoms): 7 to 189 s each on 4 vCPUs (AMD EPYC, Intel Xeon).", "search by a learned potential (OrbMol-v2) plus a model of solvation, 2 runs (2 to 8 atoms): 11 to 142 s each on 4 vCPUs (AMD EPYC).", "def2-TZVPD single points in PySCF, in four functionals in SMD water, and in ωB97M-V also in C-PCM and a vacuum, 5 runs (2 to 19 atoms): 11 to 401 s each on 4 vCPUs (AMD EPYC, Intel Xeon)."]}